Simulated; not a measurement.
{"property": "adsorption energy", "adsorbate": "SiH3(NMe2)", "adsorbate_name": "(dimethylamino)silane", "adsorbate_formula": "C2H9NSi", "surface": "bare Cu(100)", "series": ["Adsorption of the dimethylaminosilanes on bare Cu(100), changing the number of amino groups", "Adsorption of the monoaminosilanes on bare Cu(100), changing the amino group", "Adsorption of SiH3(NMe2) on bare Cu, changing the face"], "definition": "The energy of the slab with one adsorbate, less those of the relaxed clean slab and the free adsorbate, so that a negative one means binding. It has no zero-point, thermal or spin–orbit term.", "method": "Plane-wave PAW DFT, with a dipole correction and Gaussian smearing of 0.2 eV, extrapolated to none. r²SCAN+rVV10 relaxed the slabs at a cutoff of 570 eV with a shifted 2×2 mesh, and their energies are single points with a shifted 4×4 mesh. rev-vdW-DF2 and vdW-DF2 each relaxed the lowest structure and its references again, with no search of its own (so a looser form may be lower in it) and with the slab scaled to its own lattice, at 510 eV (570 for vdW-DF2). The free adsorbate is in a box, at Γ with 0.01 eV of smearing, relaxed from a conformer that the learned potential OrbMol chose. The DFT code's cutoffs are the middle of a smooth edge, and its single points have its search for lower electronic states. The slab's runs have no spin.", "slab": "The slab was cut from the bulk crystal, with 4 atomic layers. The lowest 2 are held at the bulk's places. Its cell has 64 Cu, and one adsorbate on one side, which is 0.99 per nm².", "search": "The learned potential PET-MAD with D3 and another learned potential proposed poses from 240 starts and 48 further moves. DFT took a few steps in 10 trials, and went on to relax 3. The search was for the whole molecule, and didn't look for its reactions, whose products may lie much lower. Starts were put in contact, so a barrier may lie between the gas and a structure here.", "known_errors": "Against 16 measured energies of NH₃ and small organic molecules on Cu, Ag, Au and Pt, r²SCAN+rVV10 failed our check. It missed them by 0.22 eV on average (31% of their mean), always binding too strongly, and changes between like cases by 0.22 eV (42%). The other methods' errors in the energies were 11% in rev-vdW-DF2, 34% in vdW-DF2 and 55% in RPBE (4 cases). None of those adsorbates had Si. Against the RPA on its own structures, on Cu, Ru, Mo and TiN, r²SCAN+rVV10 bound molecules more strongly by 0.42 eV on average (44%, in 38 cases), and atoms and radicals by 0.45 eV (12%, in 17). rev-vdW-DF2 did so by 21% and 13%. In 70 random cases, two searches that were at least as thorough as this one differed by over 0.05 eV in five (by up to 1.2 eV, or about 50%), and in a sixth only one of them found a minimum with the molecule whole. So a lower structure is missed in a few per cent or more. In 25 cases, 1.3 to 2 times the area moved the energy by 0.02 eV on average (1%), and 0.19 at most. On ten metallic faces two more held layers moved CO's and O's energies by 0.06 eV on average (2%), and by 0.13 at most.", "adsorption_energy_eV": {"r²SCAN+rVV10": -1.5, "rev-vdW-DF2": -1.01, "vdW-DF2": -0.55}, "agreement": "The 3 functionals agree on the sign. They span 0.95 eV, or 63% of r²SCAN+rVV10's value.", "log10_of_the_desorption_rate_per_s": {"about": "Only an estimate, which takes the binding energy for the barrier. Its prefactor of 1e16 per second is assumed, and could be off by two or three powers of ten. Each 0.1 eV of error in the energy is about another, and r²SCAN+rVV10 mostly binds too strongly, so the true rate is probably higher, and may lie outside the range. A reaction may come first.", "150 °C": {"r²SCAN+rVV10": -2, "range_over_the_functionals": [-2, 9]}, "300 °C": {"r²SCAN+rVV10": 3, "range_over_the_functionals": [3, 11]}}, "in_r²SCAN+rVV10": {"geometry": {"about": "A bond here is a distance within 0.4 Å of the sum of two covalent radii, or 0.3 Å with H.", "binding": "2 of its H are each bonded to 1 Cu of the surface; its Si is bonded to 3 Cu of the surface; its N is bonded to 1 Cu of the surface.", "bonds_to_the_surface": {"adsorbate H (which had bonds to 1 Si) to surface Cu": {"ang": [1.6, 1.6], "bond_index_ICOBI": [0.15, 0.15]}, "adsorbate Si (which had bonds to 3 H and 1 N) to surface Cu": {"ang": [2.42, 2.42, 2.52], "bond_index_ICOBI": [0.19, 0.19, 0.25]}, "adsorbate N (which had bonds to 2 C and 1 Si) to surface Cu": {"ang": [2.09], "bond_index_ICOBI": [0.19]}}, "height_of_its_lowest_Si_over_the_outermost_Cu_ang": 1.77, "its_most_changed_bonds_free_and_adsorbed_ang": {"Si–H": [[1.483, 1.712], [1.483, 1.711], [1.496, 1.494]], "Si–N": [[1.717, 1.822]], "C–N": [[1.45, 1.473], [1.45, 1.472]]}, "angles_free_and_adsorbed_deg": {"at its bonded N": [[112.9, 120.3, 120.3], [107.7, 118.0, 118.1]]}, "largest_move_in_the_slab_but_for_H_ang": {"Cu": 0.23}, "shortest_distance_to_its_periodic_images_ang": 5.77}, "parts_of_the_energy_eV": {"straining_the_slab": 0.16, "straining_the_adsorbate": 2.34, "between_its_periodic_images_without_the_slab": 0.0, "joining_the_two_in_those_shapes": -4.0}, "rVV10's_term_within_the_whole_eV": -0.52, "bader_charges_e": {"net_on_the_adsorbate's_atoms": -0.24, "at_its_closest_bonds_before_and_after": {"adsorbate H (which had bonds to 1 Si)": [-0.7, -0.53], "adsorbate N (which had bonds to 2 C and 1 Si)": [-1.54, -1.43], "adsorbate Si (which had bonds to 3 H and 1 N)": [2.9, 2.2], "surface Cu": [-0.02, 0.07]}}, "dipole_of_the_free_adsorbate_debye": 1.03, "work_function_clean_and_covered_eV": [4.66, 4.04], "d_band_centre_of_the_clean_site_from_the_fermi_level_eV": {"Cu": -2.5}, "other_relaxed_structures": [{"binding": "Its Si is bonded to 2 Cu of the surface; 1 of its H is bonded to 1 Cu of the surface; its N is bonded to 1 Cu of the surface; 1 of its H is bonded to 2 Cu of the surface.", "closest_bonds": ["adsorbate Si (which had bonds to 3 H and 1 N) to surface Cu, 2.28 Å", "adsorbate Si (which had bonds to 3 H and 1 N) to surface Cu, 2.36 Å"], "energy_from_the_same_zero_eV": -1.44}, {"binding": "Its Si is bonded to 4 Cu of the surface; 3 of its H are each bonded to 1 Cu of the surface.", "closest_bonds": ["adsorbate Si (which had bonds to 3 H and 1 N) to surface Cu, 2.38 Å", "adsorbate Si (which had bonds to 3 H and 1 N) to surface Cu, 2.38 Å"], "energy_from_the_same_zero_eV": -1.25}], "structure": {"about": "In Å, from the slab's nearest atom, with z along the outward normal.", "cell_ang": [[10.07, 0.0, 0.0], [0.0, 10.07, 0.0], [0.0, 0.0, 26.0]], "adsorbate": ["Si -1.24 -1.21 1.68", "H -2.42 -2.44 1.60", "H 0.01 -0.04 1.60", "H -1.85 -0.60 2.90", "C 1.23 -2.03 2.80", "N 0.00 -2.47 2.12", "C -0.46 -3.70 2.78", "H 1.98 -2.82 2.74", "H 1.03 -1.82 3.85", "H 1.63 -1.13 2.33", "H 0.32 -4.47 2.72", "H -0.67 -3.51 3.84", "H -1.36 -4.08 2.31"], "nearest_atoms_of_the_slab": ["Cu 0.00 0.00 0.00", "Cu -2.46 -2.45 0.00", "Cu 0.19 -2.65 0.04", "Cu -2.50 0.05 -0.10", "Cu -2.46 -5.01 -0.12", "Cu 2.56 0.00 -0.12", "Cu 0.07 -5.11 -0.13", "Cu 2.66 -2.52 -0.13", "Cu -4.96 -2.52 -0.12", "Cu 0.06 2.51 -0.12", "Cu -1.18 -1.28 -1.81", "Cu 2.58 -5.03 -0.13", "Cu 1.30 -1.28 -1.81", "Cu -1.18 -3.75 -1.81", "Cu -3.70 -1.26 -1.85", "Cu -3.68 -3.75 -1.82", "Cu 1.30 1.23 -1.82", "Cu -1.20 1.25 -1.85"]}}, "as_the_other_functionals_relaxed_it": {"rev-vdW-DF2": {"lattice_longer_by_percent": 1.3, "bond_from_its_H_to_Cu_ang": 1.62}, "vdW-DF2": {"lattice_longer_by_percent": 5.4, "binding": "Its N is near enough to the surface's Cu for a long or partial bond.", "distance_from_its_N_to_Cu_ang": 2.51}}, "orbital_levels_from_the_vacuum_eV": {"about": "An empty level within 1.2 eV of the vacuum is left out.", "r²SCAN+rVV10": {"free_adsorbate": {"highest_filled": -5.36}}}, "runs_below": "They are those on the slab with its adsorbate, and any that ran out of memory. The references' had like inputs, and are left out with their warnings. The first steps were stopped after six on purpose, which the DFT code can call a failure.", "run_times": ["relaxations with a learned potential, and not DFT (77 atoms): 26 s on one shared H100.", "search for poses with the learned potential PET-MAD-S 1.6.0 and D3 (77 atoms): 709 s on 16 vCPUs (AMD EPYC).", "r²SCAN+rVV10 first steps from several poses in the DFT code, 3 runs (77 atoms): 429 to 1,143 s each on 8 vCPUs (AMD EPYC, Intel Xeon).", "r²SCAN+rVV10 relaxation (77 atoms): 66 s on 8 vCPUs (AMD EPYC).", "r²SCAN+rVV10 single point, 3 runs (77 atoms): 207 to 405 s each on 16 vCPUs (AMD EPYC, Intel Xeon).", "rev-vdW-DF2 relaxation (77 atoms): 161 s on 8 vCPUs (AMD EPYC).", "rev-vdW-DF2 single point (77 atoms): 93 s on 16 vCPUs (AMD EPYC).", "vdW-DF2 relaxation (77 atoms): 1,024 s on 8 vCPUs (AMD EPYC).", "vdW-DF2 single point (77 atoms): 72 s on 16 vCPUs (AMD EPYC)."]}